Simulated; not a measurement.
{"formula": "YTeO4F", "space_group": "C2/m", "property": "lattice thermal conductivity", "of": {"temperature_K": 300}, "method": {"name": "the phonons' Boltzmann equation by relaxation times, with three-phonon and isotope scattering, and wave-like tunnelling between branches, on forces from r²SCAN", "program": "The DFT code and phono3py 4.13, with our own scripts for the force constants", "known_error": "In our tests near 300 K, some in PBEsol, crystals that were too anharmonic for this method or had imaginary modes came out at 0.3 to 4 times the measured value."}, "notes": ["The crystal is taken as perfectly ordered, and any mixing of its elements on one kind of site, as in a solid solution, would usually lower the conductivity, and greatly if their masses differ widely.", "An element's sites are numbered in the order in which the structure lists them.", "Wavevectors q are in the reciprocal axes of the conventional cell.", "The values leave out spin–orbit coupling.", "The remaining notes are on the crystal's structure and ground state.", "The gap in r²SCAN is typically 20 to 30% too narrow, by our tests."], "caution": "Some of these results are doubtful; see the notes after them.", "values": {"conductivity_W_per_m_K": null}, "structure": {"cell": {"a": 9.302, "b": 7.248, "c": 6.958, "beta": 106.18}, "sites": [["Y", "4i", 0.202, 0, 0.1125], ["Te", "4i", 0.3494, 0, 0.7083], ["O", "4i", 0.2244, 0, 0.4593], ["O", "4i", 0.4538, 0, 0.2736], ["O", "8j", 0.1942, 0.3149, 0.1386], ["F", "4i", 0.0229, 0, 0.8327]], "relaxed_in": "r²SCAN", "starting_structure": "a calculated one from the Alexandria database"}, "ground_state": {"method": "r²SCAN", "program": "dft", "energy_above_hull_meV_per_atom": 126, "magnetic_order": "none"}, "notes_on_the_results": {"notes": ["The conductivity isn't settled, since the fitted force constants give imaginary phonons, among them one of 7i cm⁻¹ at q = (0, 0, 1/2) (in the Brillouin zone of C2/m), moving the atoms mostly along b, with 51% of its kinetic energy on Te, 27% on O (10% on O1) and 17% on Y, which may be the fit's error or a real instability.", "With the imaginary modes simply left out, phono3py gives 2.0 W/(m K) at 300 K, as a mean over directions, with principal values from 1.6 to 2.5. That is by relaxation times and tunnelling, and without four-phonon scattering. It may be far off, and counts as no value. In our test in DFT, five real crystals with modes of up to 110i cm⁻¹ came out at 0.3 to 1.9 times their measured conductivities.", "In its harmonic spectrum, by frozen waves, a mode at Γ or on the zone's boundary is too soft, beside the calculation's noise, to be sure of its frequency or that it's real."]}, "run_times": {"this_property": ["Drawing of randomly displaced supercells: 3 s on 4 vCPUs (AMD EPYC).", "r²SCAN single point, 62 runs: from 5 s (70 atoms, 4 k-points) to 37 s (70 atoms, 6 k-points) on 16 vCPUs, summing to 14 min.", "r²SCAN single point, 42 runs: from 13 s (42 atoms, 4 k-points) to 38 s (42 atoms, 2×2×2 k-mesh) on 4 vCPUs (Intel Xeon), summing to 17 min.", "r²SCAN DFPT permittivity and Born charges with their ground state (14 atoms, 48 k-points, further k-points of its own for the field's response): 24 s on 16 vCPUs (Intel Xeon).", "phono3py, harmonic phonons, after a fit of force constants to given forces (14 atoms, 490 q-points): 71 s on 16 vCPUs (AMD EPYC).", "phono3py, phonon Boltzmann transport by relaxation times with three-phonon scattering, after a fit of force constants to given forces (14 atoms, 490 q-points): 3.0 min on 16 vCPUs (AMD EPYC).", "Together these used 6.0 vCPU-hours."]}}